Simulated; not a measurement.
{"formula": "NaAg4F7", "space_group": "P1", "property": "relaxed structure and formation energy", "method": {"name": "r²SCAN", "program": "dft", "known_error": "On oxides and halides in our tests, it missed measured formation enthalpies by 0.07 eV per atom and volumes by 1% on average. Its competing phases and elements may have used any of our builds. Put on one zero, their energies agreed within 0.13 meV per atom in nine of ten, but about one magnetic run in fifty ended in another state."}, "notes": ["The hull is built from a list of measured and predicted phases of these elements, in the same method. Most of those were relaxed by a learned potential and then loosely by DFT, which in a few left the potential's cell as it was.", "In our tests the cohesive energies of 22 transition metals missed by 0.4 eV per atom on average, and a compound carries its elements' errors in proportion.", "A label such as Ag1 counts that element's sites, in the structure's order.", "The formation energy is relative to bcc Na, fcc Ag and F₂ molecules.", "Our list of phases has no other structure of this formula, so none was compared.", "Its gap is called direct or indirect in the zone of the magnetic cell, which is twice as large as the crystal's primitive cell and folds its bands.", "r²SCAN can choose the wrong magnetic order, or give one to a crystal that really has none."], "caution": "Some of these results are doubtful; see the notes after them.", "values": {"formation_energy_eV_per_atom": -1.551, "energy_above_hull_meV_per_atom": 2, "cohesive_energy_eV_per_atom": 3.11, "band_gap_eV": 0.58, "gap_is_direct": false, "least_direct_gap_eV": 0.66, "density_g_per_cm3": 5.82, "volume_Å3_per_atom": 13.97, "magnetic_order": "antiferromagnetic", "kind_of_order_is_decided_in_this_method": true, "net_moment_μB_per_formula_unit": 0.0, "dimensions_of_bonding": 3, "is_polar": true, "nearest_neighbours_Å": {"Ag–F": 2.1, "Na–F": 2.21}, "neighbours": {"Na": "6 F at 2.21 to 2.35 Å [NaF₆ octahedron, angles 78 to 104°]", "Ag1 and Ag4": "6 F (4 at 2.10 to 2.14 and 2 at 2.60 to 2.64 Å) [AgF₆ octahedron, uneven bonds, angles 79 to 101°]", "Ag2": "7 F (6 at 2.35 to 2.52 and 1 at 2.86 Å) [1 more F at 3.30 Å]", "Ag3": "8 F (7 at 2.37 to 2.57 and 1 at 2.88 Å)", "F1": "3 Ag (1 at 2.11, 1 at 2.39 and 1 at 2.48 Å) and 1 Na at 2.21 Å", "F2": "4 Ag (1 at 2.11 and 3 at 2.39 to 2.64 Å) and 1 Na at 2.28 Å", "F3 and F6": "5 Ag (1 at 2.10 to 2.11 and 4 at 2.37 to 2.63 Å)", "F4": "3 Ag (1 at 2.10, 1 at 2.64 and 1 at 2.88 Å) and 2 Na at 2.27 and 2.32 Å", "F5": "3 Ag (1 at 2.12, 1 at 2.35 and 1 at 2.86 Å) and 2 Na at 2.32 and 2.35 Å", "F7": "4 Ag (1 at 2.13, 1 at 2.14 and 2 at 2.53 Å, the nearest two 131° apart)"}, "shortest_distances_of_other_pairs_Å": {"Na–Ag": 3.29, "Na–Na": 3.3, "Ag–Ag": 3.3}, "lowest_mixture_of_other_formulas": [{"formula": "Ag3F4", "space_group": "I-42d", "share_of_atoms": 0.583, "formation_energy_eV_per_atom": -1.241, "structure_is_by_analogy": true}, {"formula": "Na2AgF4", "space_group": "P2_1/c", "share_of_atoms": 0.292, "formation_energy_eV_per_atom": -2.275, "structure_is_from": "the Materials Project"}, {"formula": "AgF2", "space_group": "Pbca", "share_of_atoms": 0.125, "formation_energy_eV_per_atom": -1.328, "structure_is_from": "the Materials Project"}], "energy_above_that_mixture_meV_per_atom": 2}, "structure": {"cell": {"a": 3.297, "b": 5.636, "c": 9.551, "alpha": 105.62, "beta": 92.38, "gamma": 99.84}, "sites": [["Na", "1a", 0, 0, 0], ["Ag", "1a", -0.1182, 0.7722, 0.5822], ["Ag", "1a", 0.2146, 0.3802, 0.7758], ["Ag", "1a", 0.5242, 0.1667, 0.3782], ["Ag", "1a", 0.7597, 0.5506, 0.1582], ["F", "1a", -0.166, 0.7084, 0.7889], ["F", "1a", 0.0767, 0.2948, 0.2211], ["F", "1a", 0.1706, 0.4575, 0.5283], ["F", "1a", 0.4435, 0.8052, 0.0954], ["F", "1a", 0.5801, 0.268, 0.957], ["F", "1a", 0.5854, 0.0835, 0.6292], ["F", "1a", 0.92, 0.8167, 0.3674]], "relaxed_in": "r²SCAN", "before_relaxation": {"source": "a calculated one from the Alexandria database", "space_group": "P1", "cell": {"a": 3.458, "b": 5.774, "c": 9.79, "alpha": 105.64, "beta": 94.89, "gamma": 96.83}, "sites": [["Na", "1a", 0, 0, 0], ["Ag", "1a", 0.0411, 0.751, 0.594], ["Ag", "1a", 0.4304, 0.3628, 0.7606], ["Ag", "1a", 0.5356, 0.1255, 0.3552], ["Ag", "1a", 0.7637, 0.5529, 0.1695], ["F", "1a", 0.0765, 0.6807, 0.8047], ["F", "1a", 0.0945, 0.2941, 0.2287], ["F", "1a", 0.364, 0.4329, 0.5378], ["F", "1a", 0.4876, 0.8412, 0.1179], ["F", "1a", 0.5427, 0.2712, 0.9677], ["F", "1a", 0.7401, 0.0576, 0.6688], ["F", "1a", 0.965, 0.8079, 0.3826]]}}, "notes_on_the_results": {"notes": ["DFT reaches this structure both by itself and after a learned potential has taken the relaxation's first steps. No distortion of lower symmetry was looked for, except any that an order of spins or orbitals brings, so the crystal may be unstable against one.", "The crystal's relaxation moved far from the starting structure.", "Through its 6 F, Na shares edges with 2 Na and 6 Ag, and corners with 7 Ag. Through its 6 to 8 F, each Ag shares faces with 0 to 2 Ag, edges with 0 to 3 Na and 5 to 8 Ag, and corners with 0 to 4 Na and 4 to 5 Ag.", "Without a U, the gap in r²SCAN of a compound with moments on an open d shell can be several times too narrow."]}, "run_times": {"relaxation_and_ground_state": ["The learned potential PET-MAD, first guess at the structure, which DFT may not use (12 atoms): 16 s on 4 vCPUs (AMD EPYC).", "r²SCAN single point, 3 runs (12 atoms): from 20 s (80 k-points, light settings) to 70 s (48 k-points, spin-polarised) on 4 vCPUs (Intel Xeon), summing to 2.3 min.", "r²SCAN single point, 32 runs (spin-polarised): from 6 s (12 atoms, 96 k-points, light settings) to 76 s (24 atoms, 64 k-points, light settings) on 16 vCPUs, summing to 11 min.", "r²SCAN relaxation, 5 runs (spin-polarised): from 24 s (12 atoms, 64 k-points, 2 steps) to 1.8 min (12 atoms, 240 k-points, 11 steps) on 16 vCPUs, summing to 4.0 min.", "r²SCAN single point with band energies, 2 runs (24 atoms, 140 k-points, spin-polarised): 61 s (bands at 68 k-points) and 2.9 min (bands at 215 k-points) on 16 vCPUs.", "Together these used 5.2 vCPU-hours."]}}